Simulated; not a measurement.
{"formula": "Zr4Fe4Ge7", "space_group": "I4/mmm", "property": "orbital make-up of the electronic states", "method": {"name": "r²SCAN, with Löwdin's projections of the states", "program": "our DFT code", "known_error": "In our tests on 61 crystals, our DFT code and VASP agreed within 0.05 eV on a centre and 1 point on a share nine times in ten, but another choice of orbitals often changes a share by 10 to 60% of itself, and typically moves a centre by 0.1 eV, or by 0.3 for an early metal's d and 0.7 for a metal's p."}, "notes": ["Our DFT code projects the states on free atoms' orbitals, made orthogonal by Löwdin's method, and our own script averages over energy, so counts and shares are approximate.", "A shell's centre is the mean energy of the middle 80% of its filled states, over all its element's atoms, and its marks are the means around their 10% and 90% points. Its count includes its share of the bonds, so a formally empty shell has one too.", "Energies are from the Fermi level, and states are counted down to −12 eV, or −17 for Zr 4d, Ge 4s and Ge 4p. A shell may have gaps between its marks, so its centre is a mean and needn't be a level. Weight in a distant band can pull a mark far out, and the centre too.", "Densities of states are of both spins, and are converged to about 5%, except beside narrow peaks and in dips. Those at the Fermi level are averaged over about 0.1 eV, so beside a steep edge they take in its tail.", "The rest of the states lies in shells that aren't named, such as most elements' outer s, or in no orbital, as between the atoms. Most metals' empty p shells aren't projected on, so their neighbours' counts and shares take in part of that weight.", "The remaining notes are on the crystal's structure and ground state.", "r²SCAN can give a metal moments that are too large, or that the real one lacks, and can choose the wrong order."], "structure": {"cell": {"a": 13.491, "c": 5.179}, "sites": [["Zr", "8h", 0.3633, 0.3633, 0], ["Zr", "8i", 0.1943, 0, 0], ["Fe", "16k", 0.1483, 0.6483, 0.25], ["Ge", "4e", 0, 0, 0.2496], ["Ge", "8h", 0.2055, 0.2055, 0], ["Ge", "8i", 0.407, 0, 0], ["Ge", "8j", 0.2128, 0.5, 0]], "relaxed_in": "r²SCAN", "starting_structure": "a calculated one from the Open Quantum Materials Database"}, "values": {"filled_shells": {"Zr 4d": {"electrons_per_atom": 3.2, "centre_eV": -2.38, "lower_mark_eV": -6.8, "upper_mark_eV": -0.4}, "Fe 3d": {"electrons_per_atom": 6.8, "centre_eV": -2.53, "lower_mark_eV": -4.5, "upper_mark_eV": -0.7}, "Ge 4s": {"electrons_per_atom": 1.4, "centre_eV": -9.16, "lower_mark_eV": -11.4, "upper_mark_eV": -4.7}, "Ge 4p": {"electrons_per_atom": 3.0, "centre_eV": -3.6, "lower_mark_eV": -7.3, "upper_mark_eV": -1.3}}, "states_at_the_fermi_level_per_eV_per_atom": 0.45, "mean_states_per_eV_per_atom_in_ranges_from_the_fermi_level": {"−1.5 to 0 eV": 0.64, "−0.3 to 0 eV": 0.62, "0 to 0.3 eV": 0.35, "0 to 1.5 eV": 0.59}, "shares_at_the_fermi_level_percent": {"Fe 3d": 44, "Zr 4d": 38, "Ge 4p": 13, "Ge 4s": 2, "the rest": 4}, "states_at_the_fermi_level_per_eV_per_atom_of_its_element": {"Zr 4d": 0.63, "Fe 3d": 0.73, "Ge 4s": 0.014, "Ge 4p": 0.12}}, "ground_state": {"method": "r²SCAN", "program": "our DFT code", "energy_above_hull_meV_per_atom": 0, "magnetic_order": "antiferromagnetic"}, "notes_on_the_results": {"notes": ["Within 1.5 eV of the Fermi level the density of states, per eV and atom and averaged over about 0.1 eV, is highest (1.05) at +1.30 eV. Within 1.5 eV of the Fermi level it is lowest (0.32) at +0.30 eV."]}, "run_times": {"this_property": ["Our DFT code, r²SCAN single point with density of states (60 atoms, 63 k-points, 325-point k-mesh for the density of states, spin-polarised): 11 min on 16 vCPUs (Intel Xeon)."]}}